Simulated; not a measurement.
{"material": "amorphous Sb₉Ga₇Se₅₈.₈Te₂₅.₂", "family": "chalcogenide glasses", "design": {"Ge": 0, "As": 0, "Sb": 9, "Si": 0, "Ga": 7, "chalcogens": {"Se": 70, "Te": 30}}, "nominal_atomic_percent": {"Sb": 9, "Ga": 7, "Se": 58.8, "Te": 25.2}, "method": "One small cell of this glass, which a learned potential quenched from the melt. r²SCAN-D3 in the DFT code relaxed the atoms without spin, in a cell whose volume the potential had set, and HSE06 was run on the result. A gap lies between a cell's highest filled and lowest empty levels at Γ. The gap without tail states leaves about four orbitals per hundred atoms out of each band. The formation energy is from the elements' crystals, with no correction. The quench is many orders of magnitude faster than any real melt's, and the glass has no hydrogen or pores, so a deposited film may be denser or lighter. This composition may crystallise or unmix when it is really melted. In tests r²SCAN-D3 lowered the potential's resting cells by 20 to 75 meV/atom, so the potential's structures are approximate. No glass with Sb and without Ge was compared with measurements. In such selenides this potential has given Sb four Se at 2.72 Å, where measured Ge–Ga–Sb–Se glasses have three at 2.58 Å, so this network may be its artefact.", "check_against_measurements": "None of these values has been checked against measurements.", "atoms_in_the_cell": {"Ga": 6, "Sb": 8, "Se": 48, "Te": 20}, "shows_crystalline_order": false, "formation_energy_ev_per_atom": -0.089, "relaxation": {"converged": true, "steps": 23, "energy_change_ev": -3.746, "largest_force_left_ev_per_angstrom": 0.067}, "structure_from_the_learned_potential": {"cubic_cell_side_angstrom": 13.718, "positions_angstrom": {"Ga": [[5.62, 2.77, 4.933], [11.217, 9.591, 4.343], [4.868, 2.719, 1.526], [6.528, 1.203, 7.42], [2.81, 4.831, 3.668], [7.548, 0.054, 1.134]], "Sb": [[0.458, 0.76, 0.607], [2.942, 10.032, 11.038], [4.511, 4.725, 7.872], [0.604, 13.05, 10.49], [11.276, 12.682, 2.86], [9.962, 1.665, 12.696], [5.005, 0.39, 12.75], [8.072, 12.62, 4.897]], "Se": [[1.722, 12.122, 0.597], [13.361, 2.614, 8.859], [1.249, 1.443, 11.911], [8.351, 3.372, 11.35], [0.506, 10.951, 12.685], [0.048, 13.432, 3.832], [6.601, 10.353, 5.528], [8.364, 13.342, 7.77], [0.358, 0.554, 8.035], [5.485, 1.232, 9.59], [6.939, 3.554, 6.859], [5.328, 7.186, 6.867], [5.478, 0.369, 5.39], [2.802, 10.528, 6.359], [9.418, 8.026, 3.988], [9.761, 4.077, 9.656], [4.34, 6.453, 11.334], [9.914, 1.256, 6.928], [11.784, 3.569, 13.089], [8.274, 9.691, 8.352], [12.252, 2.916, 2.501], [5.464, 2.932, 12.93], [5.124, 0.245, 1.747], [6.655, 9.424, 13.076], [6.477, 10.944, 9.285], [11.756, 11.151, 8.967], [0.558, 4.148, 7.265], [3.094, 12.39, 10.023], [10.781, 4.781, 5.655], [0.539, 10.887, 6.929], [4.994, 9.142, 9.529], [8.851, 2.002, 1.443], [11.862, 13.365, 0.146], [10.585, 11.674, 5.454], [6.485, 3.685, 2.965], [3.336, 3.341, 5.465], [3.546, 2.311, 8.968], [8.525, 11.839, 2.253], [11.045, 0.791, 10.315], [12.172, 10.337, 2.285], [5.903, 5.227, 10.107], [2.616, 3.462, 1.73], [7.485, 13.334, 12.476], [6.582, 7.828, 1.086], [4.047, 6.869, 3.4], [5.923, 6.388, 4.762], [9.276, 1.372, 4.671], [0.658, 5.662, 4.457]], "Te": [[7.772, 5.827, 13.718], [1.852, 5.941, 8.495], [2.869, 11.234, 3.908], [12.146, 7.317, 8.351], [10.267, 6.942, 0.255], [1.925, 7.729, 1.033], [9.93, 9.091, 12.175], [11.812, 5.019, 10.938], [0.7, 6.881, 12.359], [13.239, 8.703, 6.001], [10.228, 12.132, 10.77], [8.702, 7.815, 10.036], [12.94, 9.187, 10.236], [13.426, 6.771, 2.395], [5.419, 10.401, 3.29], [10.582, 4.806, 3.102], [13.16, 2.007, 4.704], [2.487, 4.798, 11.996], [9.379, 6.851, 6.238], [4.392, 10.594, 13.473]]}}, "structure_relaxed_by_dft": {"cubic_cell_side_angstrom": 13.718, "positions_angstrom": {"Ga": [[5.525, 2.654, 4.831], [10.998, 9.359, 4.356], [4.636, 2.461, 1.202], [6.376, 1.148, 7.206], [2.708, 4.695, 3.423], [7.267, 13.634, 1.269]], "Sb": [[0.509, 0.555, 0.972], [2.934, 9.785, 10.801], [4.492, 5.123, 7.488], [0.778, 13.078, 10.816], [11.365, 12.714, 3.09], [9.859, 1.919, 12.659], [5.004, 0.186, 12.425], [8.085, 12.359, 4.97]], "Se": [[1.665, 11.918, 0.767], [0.095, 3.093, 9.171], [1.618, 1.237, 12.378], [8.396, 3.321, 10.961], [0.547, 11.015, 12.607], [0.187, 13.559, 3.981], [6.335, 10.233, 5.433], [8.115, 13.34, 7.935], [1.593, 1.458, 8.395], [5.199, 1.012, 9.324], [6.908, 3.429, 6.667], [5.496, 7.338, 6.333], [5.405, 0.279, 5.143], [2.554, 10.225, 6.184], [9.281, 7.728, 3.837], [10.121, 4.034, 9.57], [4.638, 6.524, 11.187], [10.037, 0.799, 7.208], [11.522, 3.884, 13.156], [8.453, 9.922, 8.937], [11.845, 2.542, 2.804], [5.505, 2.798, 12.727], [4.818, 0.027, 1.452], [6.723, 9.531, 13.024], [6.433, 11.0, 9.495], [12.294, 11.456, 8.892], [0.376, 4.801, 7.591], [2.946, 12.115, 9.716], [11.086, 5.117, 5.794], [0.259, 10.584, 6.245], [4.974, 9.172, 9.205], [8.182, 2.03, 2.091], [11.795, 13.374, 0.532], [10.296, 11.138, 5.783], [6.373, 3.452, 2.663], [3.278, 3.365, 5.329], [3.533, 2.612, 9.302], [8.43, 11.85, 2.372], [11.529, 0.911, 10.896], [12.139, 10.312, 2.477], [5.912, 5.265, 9.723], [2.398, 3.176, 1.579], [7.521, 13.18, 12.622], [6.492, 7.55, 0.679], [3.933, 6.682, 2.974], [5.892, 6.301, 4.266], [9.293, 1.219, 5.06], [0.483, 5.299, 4.203]], "Te": [[8.428, 6.094, 13.702], [2.08, 6.416, 8.577], [2.616, 10.675, 3.631], [11.268, 7.937, 8.276], [10.369, 7.857, 0.895], [1.41, 8.012, 1.229], [10.394, 9.894, 12.565], [11.527, 5.508, 11.129], [1.204, 6.836, 12.472], [12.978, 8.229, 5.818], [10.401, 12.357, 10.389], [9.182, 8.189, 10.724], [13.173, 9.248, 9.821], [13.076, 6.277, 2.11], [5.301, 10.063, 3.185], [10.567, 4.751, 3.292], [13.651, 2.337, 4.597], [3.191, 4.884, 12.581], [8.969, 6.553, 6.167], [4.384, 10.436, 13.24]]}}, "run_times": ["a learned potential's quench at 0.5 K/ps in LAMMPS, 4 melts to a run, 4 runs (400 to 401 atoms): 4,164 to 7,686 s each on 4 vCPUs (AMD EPYC, Intel Xeon).", "a learned potential's quench of 6 small cells in LAMMPS (78 atoms): 258 s on 4 vCPUs (AMD EPYC).", "r²SCAN-D3 relaxation, 6 runs (78 to 82 atoms): 207 to 572 s each on 16 vCPUs (AMD EPYC, Intel Xeon).", "r²SCAN-D3 single point, 6 runs (78 to 82 atoms): 8 to 27 s each on 16 vCPUs (AMD EPYC, Intel Xeon).", "HSE06 single point, 6 runs (78 to 82 atoms): 32 to 102 s each on 16 vCPUs (AMD EPYC, Intel Xeon)."]}